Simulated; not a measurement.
{"formula": "Sc5Sb2Te2", "space_group": "Cmce", "property": "Mössbauer parameters", "of": {"nucleus": "121Sb"}, "method": {"name": "r²SCAN", "program": "dft", "known_error": "In our tests its isomer shifts missed 16 measured ones by 0.5 mm/s on average, and its quadrupole couplings missed 83 measured ones of various elements, three of them Sb's, by 10% in the median."}, "notes": ["The parameters are for atoms at rest. Velocities are for the γ ray of 37.13 keV. The coupling is eQVzz, for the ground level's tabulated quadrupole moment Q of −543 mb (Stone, IAEA, INDC(NDS)-0833, 2021).", "The hyperfine field rests on the calculated magnetic order, leaves out its orbital and dipolar parts, and isn't given as a value. At Sb in Pd₂MnSb it was 15% too large (Phys. Rev. C 13, OSTI 7362589).", "The isomer shift is against InSb, from the density at the nucleus by a straight line that is fitted to the measured shifts of 16 sites. In our tests that line put InSb itself at +0.47 mm/s, and not at zero. How well it ranks similar crystals hasn't been tested.", "Spin–orbit coupling is left out, which can move the gradients at and beside Sb and Te. In our tests it moved some heavy elements' by next to nothing, and Bi's in Bi₂Se₃ by over half.", "The gradients are those of the magnetic state, whose order, uneven filling of the orbitals or slight distortion can give a site a gradient or an asymmetry that the structure's symmetry forbids."], "caution": "The crystal's structure or ground state is in some doubt; see the notes after the results.", "structure": {"cell": {"a": 14.473, "b": 7.691, "c": 7.686}, "sites": [["Sc", "4a", 0, 0, 0], ["Sc", "16g", 0.1337, 0.154, 0.343], ["Sb", "8f", 0, 0.1477, 0.6445], ["Te", "8d", 0.2008, 0, 0]], "relaxed_in": "r²SCAN", "starting_structure": "a calculated one from the Alexandria database"}, "values": {"sites": {"Sb": {"isomer_shift_mm_per_s": 1.65, "quadrupole_coupling_mm_per_s": -2.32, "Vzz_1e21_V_per_m2": 5.28, "asymmetry": 0.54, "Vzz_axis": "towards a neighbouring Sb", "contact_hyperfine_field_T": null}}}, "ground_state": {"method": "r²SCAN", "program": "dft", "energy_above_hull_meV_per_atom": 90, "magnetic_order": "ferromagnetic", "kind_of_order_is_decided_in_this_method": false}, "notes_on_the_results": {"notes": ["At Sb the calculation gives a contact hyperfine field of −2.7 T, counted as positive along the crystal's net spin moment.", "By Löwdin's projections, Sb's valence shell holds 1.55 s and 4.00 p electrons, of which the p orbital along the axis of Vzz holds 1.26 electrons, and the two across it 1.37 each on average. These counts move charge from anions to cations, so they compare only between sites with like neighbours, and to about 0.03 electron. In our tests an imbalance of under 0.2 electron followed the gradient poorly. In a few test crystals an s electron was worth about −19 mm/s of shift, and a p electron +1.", "The remaining notes are on the crystal's structure and ground state.", "The magnetic order is undecided, since the lowest states are too close to rank with confidence. DFT often gives a metal weak moments that the real one lacks, so this one's may not be real."]}, "run_times": {"this_property": ["r²SCAN single point with electric field gradients, 2 runs (18 atoms, spin-polarised): 69 s (200 k-points) and 2.9 min (432 k-points) on 16 vCPUs (AMD EPYC).", "r²SCAN single point (18 atoms, 200 k-points, spin-polarised): 97 s on 16 vCPUs (AMD EPYC).", "Together these used 90 vCPU-minutes."]}}